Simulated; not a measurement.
{"material": "amorphous Zr₄₃Mg₂₃Ta₂₂Si₁₂ oxide", "family": "amorphous high-κ oxides", "design": {"base": "Zr", "second": "Mg", "second_percent": 23, "third": "Si", "third_percent": 12, "fourth": "Ta", "fourth_percent": 22, "nitrogen": 0}, "nominal_atomic_percent": {"Mg": 7.99, "O": 65.28, "Si": 4.17, "Ta": 7.64, "Zr": 14.93}, "method": "One cell of this glass, which learned potentials quenched from the melt and DFT then relaxed. One cell's values scatter about the glass's. Springs kept the hot anions from pairing. So fast a quench leaves more disorder than a real glass has, and the composition may really crystallise or unmix. VASP then calculated the cells in r²SCAN+rVV10 at one k-point, without spin. A cell counts as relaxed if no force is over 0.15 eV/Å. A learned potential proposes how the ions follow a strain or a field, and directions in which it slides are pinned. That can leave one cell's modulus a fifth too high. The moduli are Voigt's averages, an upper bound. Neighbours are counted within 1.32 times the cation's usual distance to its three nearest anions, and their means are over the cations. The mean bond length averages each kind of bond's median. The formation energy is from the elements' crystals and molecules, whose runs had their own cutoff and k-meshes, with no correction. The electrons' responses are plain r²SCAN's. The spectrum is of independent electrons on a finer mesh, with the empty bands raised by HSE06's shift. Tauc's line is fitted where α is 30,000 to 200,000 per cm, and no gap is given where it ends well below the cells' lowest transitions. The index is at 633 nm, from ε∞ in a finite field, with that spectrum's dispersion.", "check_against_measurements": {"summary": "Against measurements on dense films and bulk glasses of oxides and oxynitrides, this method's mean error, and its root-mean-square error in a change, were: density 1% low and 5% (45 cases); Young's modulus 18% low and 21% (29 cases); index 1% high and 3% (34 cases); dielectric constant κ 3% low and 37% (76 cases); Tauc gap 13% low and 23% (31 cases, and 1 with no value). Over amorphous materials of all sorts, they were 1% high and 2% for 50 bond lengths, and 1% high and 13% for 53 coordination numbers. No formation energy or thermal conductivity was compared.", "properties": {"density": {"bar": "met", "least_change_taken_as_resolved": "12%"}, "Young's modulus": {"bar": "missed, with an error in a change of 21% (23% among films), against a bar of 11% and 64% for predicting no change", "least_change_taken_as_resolved": "26%"}, "refractive index": {"bar": "missed, with an error in a change of 4.1% among films, against a bar of 3.5% and 19% for predicting no change", "least_change_taken_as_resolved": "7%"}, "dielectric constant κ": {"bar": "missed, with an error in a change of 37% (45% among films), against a bar of 15% and 90% for predicting no change", "least_change_taken_as_resolved": "57%"}, "Tauc gap": {"bar": "missed, with an error in a change of 23%, against a bar of 9% and 39% for predicting no change", "least_change_taken_as_resolved": "26%"}, "mean bond length": {"bar": "missed, with an error in a change of 2.7% among films, against a bar of 2% and 22% for predicting no change", "least_change_taken_as_resolved": "4%"}, "mean coordination number": {"bar": "missed, with an error in a change of 13% (15% among films), against a bar of 10% and 69% for predicting no change", "least_change_taken_as_resolved": "17%"}}}, "known_limit": "In the comparison with measurements, five of nine films with much La or Zr had a calculated κ of 1.6 to 1.8 times the measured one, though two of LaLuO₃ had a third too little. So a rise in κ that comes from adding either may not be real.", "atoms_in_the_cell": {"Mg": 8, "O": 66, "Si": 4, "Ta": 8, "Zr": 15}, "density_g_per_cm3": 5.418, "youngs_modulus_gpa": 91.088, "mean_coordination": 5.571, "mean_bond_length_angstrom": 2.032, "formation_energy_ev_per_atom": -3.27, "bulk_modulus_gpa": 70.249, "shear_modulus_gpa": 35.473, "failures": [], "structure_from_the_learned_potential": {"cubic_cell_side_angstrom": 10.922, "positions_angstrom": {"Mg": [[7.17, 7.038, 7.594], [3.39, 10.541, 5.481], [10.355, 5.605, 0.153], [9.11, 4.3, 5.778], [0.335, 8.936, 0.375], [8.102, 10.109, 8.354], [4.557, 6.25, 2.076], [0.755, 2.292, 5.207]], "O": [[9.054, 9.157, 2.346], [5.222, 9.684, 4.859], [10.04, 3.166, 4.512], [2.956, 10.585, 3.499], [10.912, 10.894, 10.91], [7.37, 0.654, 7.072], [4.779, 0.649, 6.608], [3.294, 5.97, 5.671], [10.527, 0.45, 5.597], [9.275, 3.915, 7.78], [5.287, 2.751, 1.94], [3.731, 9.206, 9.218], [5.589, 3.054, 7.186], [1.586, 3.226, 3.415], [0.464, 9.389, 7.167], [3.209, 4.127, 8.006], [6.005, 7.631, 9.127], [3.15, 8.702, 6.174], [5.757, 6.815, 6.297], [0.392, 0.608, 3.124], [5.414, 9.139, 0.301], [2.791, 3.083, 10.9], [1.223, 6.068, 3.774], [3.146, 4.836, 2.309], [8.617, 8.39, 7.711], [9.891, 8.282, 4.92], [0.874, 2.103, 1.187], [9.721, 0.387, 8.343], [4.215, 1.751, 9.075], [10.69, 7.236, 1.199], [7.734, 2.6, 9.203], [6.265, 1.386, 10.821], [0.655, 4.809, 8.444], [2.162, 1.061, 6.115], [5.298, 5.649, 3.967], [7.913, 3.523, 2.765], [4.255, 8.058, 2.882], [7.721, 7.468, 0.279], [1.718, 0.411, 8.795], [6.971, 5.212, 8.401], [7.9, 10.017, 5.01], [0.403, 2.42, 7.257], [8.726, 0.974, 3.271], [4.437, 6.417, 0.075], [5.18, 4.11, 10.304], [6.137, 10.226, 8.847], [2.961, 6.547, 8.496], [3.73, 0.692, 0.756], [8.746, 1.956, 1.052], [1.549, 5.284, 0.1], [10.669, 4.33, 1.708], [1.384, 4.244, 5.775], [6.277, 10.558, 2.203], [7.227, 4.49, 5.212], [1.94, 9.974, 1.269], [6.328, 1.523, 4.233], [8.728, 6.193, 3.4], [9.255, 6.147, 6.448], [10.653, 2.719, 9.769], [8.316, 10.301, 10.412], [8.608, 4.977, 10.252], [0.891, 8.251, 9.625], [0.659, 9.065, 3.344], [6.417, 5.64, 1.636], [0.927, 7.004, 6.942], [3.855, 3.516, 5.246]], "Si": [[1.49, 10.353, 2.825], [10.755, 3.428, 8.346], [8.107, 4.158, 8.938], [5.279, 9.044, 9.568]], "Ta": [[2.568, 4.718, 4.193], [4.729, 2.388, 0.204], [1.59, 3.87, 1.435], [6.447, 0.169, 5.451], [1.983, 5.433, 7.152], [10.063, 7.765, 6.669], [7.217, 5.141, 3.295], [0.371, 0.36, 7.33]], "Zr": [[10.063, 2.464, 2.684], [6.492, 6.074, 10.513], [7.593, 9.264, 0.991], [4.37, 9.903, 1.983], [9.652, 10.286, 4.021], [3.586, 2.238, 7.092], [6.145, 1.433, 8.518], [10.569, 7.197, 3.117], [3.323, 5.133, 9.984], [2.143, 8.489, 8.244], [9.423, 1.145, 10.321], [4.485, 7.778, 5.053], [5.422, 4.726, 6.009], [1.846, 0.821, 10.777], [7.0, 1.647, 2.242]]}}, "structure_relaxed_by_dft": {"cubic_cell_side_angstrom": 10.86, "positions_angstrom": {"Mg": [[7.208, 6.978, 7.507], [3.361, 10.472, 5.433], [10.286, 5.61, 0.14], [9.03, 4.301, 5.718], [0.29, 8.867, 0.309], [8.06, 10.105, 8.27], [4.506, 6.261, 2.012], [0.838, 2.367, 5.141]], "O": [[9.017, 9.221, 2.272], [5.162, 9.662, 4.793], [10.043, 3.208, 4.485], [2.918, 10.521, 3.464], [0.002, 10.842, 10.795], [7.301, 0.695, 7.068], [4.708, 0.633, 6.6], [3.367, 5.938, 5.711], [10.416, 0.561, 5.533], [9.258, 3.795, 7.687], [5.256, 2.771, 1.99], [3.657, 9.104, 9.278], [5.528, 2.975, 7.254], [1.739, 3.204, 3.382], [0.42, 9.354, 6.985], [3.266, 4.17, 7.96], [5.971, 7.533, 9.049], [3.141, 8.655, 6.192], [5.822, 6.814, 6.184], [0.351, 0.571, 3.088], [5.413, 9.064, 0.314], [2.75, 3.081, 10.822], [1.406, 6.011, 3.74], [3.202, 4.783, 2.189], [8.57, 8.393, 7.683], [9.781, 8.172, 4.862], [0.864, 2.077, 1.193], [9.688, 0.47, 8.261], [4.064, 1.7, 9.069], [10.645, 7.204, 1.245], [7.688, 2.547, 9.169], [6.162, 1.373, 10.764], [0.651, 4.843, 8.396], [2.133, 1.018, 6.037], [5.055, 5.52, 3.953], [7.877, 3.519, 2.746], [4.246, 8.012, 2.875], [7.738, 7.417, 0.244], [1.726, 0.128, 8.698], [6.902, 5.108, 8.222], [7.832, 9.941, 5.043], [0.644, 2.432, 7.318], [8.638, 1.016, 3.356], [4.419, 6.427, 0.045], [5.162, 4.1, 10.26], [6.054, 10.108, 8.758], [2.9, 6.576, 8.458], [3.685, 0.704, 0.816], [8.677, 1.894, 1.079], [1.514, 5.281, 0.109], [10.589, 4.336, 1.751], [1.529, 4.207, 5.712], [6.268, 10.497, 2.206], [7.121, 4.44, 5.2], [1.889, 9.891, 1.23], [6.253, 1.552, 4.246], [8.671, 6.106, 3.439], [9.112, 6.11, 6.5], [10.625, 2.746, 9.753], [8.236, 10.298, 10.284], [8.543, 4.956, 10.107], [0.678, 8.133, 9.448], [0.669, 8.966, 3.373], [6.366, 5.673, 1.655], [0.92, 6.983, 6.801], [3.922, 3.436, 5.279]], "Si": [[1.455, 10.26, 2.79], [10.75, 3.431, 8.318], [8.051, 4.086, 8.814], [5.223, 8.933, 9.523]], "Ta": [[2.827, 4.687, 4.127], [4.665, 2.427, 0.264], [1.562, 3.847, 1.449], [6.377, 0.19, 5.453], [1.986, 5.449, 7.087], [9.987, 7.73, 6.636], [7.132, 5.093, 3.305], [0.38, 0.383, 7.211]], "Zr": [[10.001, 2.418, 2.681], [6.472, 6.033, 10.447], [7.563, 9.228, 0.934], [4.364, 9.862, 2.004], [9.561, 10.2, 4.012], [3.492, 2.226, 7.099], [6.03, 1.377, 8.532], [10.609, 7.053, 3.153], [3.266, 5.161, 9.925], [2.064, 8.543, 8.204], [9.361, 1.172, 10.242], [4.459, 7.729, 5.029], [5.391, 4.693, 6.15], [1.861, 0.798, 10.671], [6.954, 1.627, 2.268]]}}, "run_times": ["melt and quench on the learned potential PET-MAD-S 1.6 (with VASP's single points, to correct its pressure), 6 runs (97 to 101 atoms): 3,779 to 7,239 s each on 4 vCPUs (AMD EPYC, Intel Xeon).", "r²SCAN+rVV10 relaxation in VASP, 6 runs (97 to 101 atoms): 280 to 1,370 s each on 16 vCPUs (AMD EPYC, Intel Xeon).", "r²SCAN response to a field in VASP, 4 runs (97 to 101 atoms): 1,661 to 2,214 s each on 16 vCPUs (AMD EPYC).", "r²SCAN+rVV10 force constants in VASP, 4 runs (97 to 101 atoms): 488 to 745 s each on 16 vCPUs (AMD EPYC).", "r²SCAN+rVV10 elastic constants in VASP, 6 runs (97 to 101 atoms): 810 to 3,248 s each on 16 vCPUs (AMD EPYC).", "HSE06 levels in VASP, 4 runs (97 to 101 atoms): 220 to 297 s each on 16 vCPUs (AMD EPYC).", "r²SCAN optical spectrum in VASP, 4 runs (97 to 101 atoms): 513 to 915 s each on 16 vCPUs (AMD EPYC, Intel Xeon)."]}